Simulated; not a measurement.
{"formula": "Pt2CoGa", "space_group": "I4/mmm", "property": "magnetocrystalline anisotropy and orbital moments", "method": {"name": "r²SCAN with spin–orbit coupling, in the projected form, by second variation, summed by tetrahedra", "program": "dft", "known_error": "On 20 ferromagnetic metals in our tests, given their measured structures and orders, it had the measured easy direction for 16 and the anisotropy constant within a factor of two for 10, but another order can reverse its sign. r²SCAN has no unique form for spins that can tilt. On 60 random magnets with small cells, in the DFT code but with smearing, older PAW data and coarser k-meshes, the spin–orbit part in its multicollinear form, which we trust less, differed from the projected form's by a median of 21%, and had the other sign for 6. In the projected form, second variation came within 10% of self-consistent runs for 56 of the 58 of those that had both."}, "notes": ["With so heavy an element, second variation can be a third off a self-consistent result.", "The anisotropy is for 0 K, and includes the dipolar energy. We haven't tested the orbital moments against measurements.", "The remaining notes are on the crystal's structure and ground state.", "r²SCAN puts the magnetic metals Cr, Fe and Co too low in energy beside many of their compounds, so one that has been made can seem unstable, most of all where that element is among its competing phases.", "r²SCAN can give a metal moments that are too large, or that the real one lacks, and can choose the wrong order."], "structure": {"cell": {"a": 3.925, "c": 7.243}, "sites": [["Pt", "4d", 0, 0.5, 0.25], ["Co", "2a", 0, 0, 0], ["Ga", "2b", 0, 0, 0.5]], "relaxed_in": "r²SCAN", "starting_structure": "a calculated one from the Alexandria database"}, "values": {"anisotropy_constant_MJ_per_m3": -2.65, "anisotropy_energy_meV_per_magnetic_atom": -0.92, "easy_plane_at_right_angles_to": "c", "direction_is_clear_of_the_k_point_error": true, "field_that_turns_it_out_of_the_plane_T": 15, "spin_magnetisation_T": 0.46, "orbital_moments_μB": {"spins along c": {"Pt": 0.029, "Co": 0.101, "Ga": -0.005}, "spins along a": {"Pt": 0.02, "Co": 0.058, "Ga": -0.004}}}, "ground_state": {"method": "r²SCAN", "program": "dft", "energy_above_hull_meV_per_atom": 2, "magnetic_order": "ferromagnetic"}, "notes_on_the_results": {"notes": ["Spin–orbit coupling is added to the collinear state by second variation. In r²SCAN the spin moments within atomic spheres are Pt 0.15, Co 2.04, Ga −0.04 μB.", "The spins lie in the plane at right angles to c. Along c they cost 0.92 meV per magnetic atom more, so K = −2.65 MJ/m³, to within about 0.05 from the k-points and how they are summed.", "In meV per magnetic atom, the energy along a less that along c is made of −0.95 from spin–orbit coupling in second variation with smearing, +0.02 from removing the smearing and +0.00 from the dipolar fields between the atoms (without a sample's shape). Half the change in each element's spin–orbit energy is Pt −1.37, Co +0.47, Ga +0.02. That splits what two elements cause together equally between them, and would add up to the first part if second order were exact.", "Orbital moments are means over a site's atoms, projected on orthogonalised (Löwdin) atomic orbitals, in second variation, and positive where parallel to the atom's spin.", "As a magnet it has no easy axis, and so no magnetic hardness.", "The dipolar part is summed over the spin density of the run without spin–orbit coupling. It leaves out each atom's field on itself, taking an atom to be all the points that lie nearest to it.", "In its projected form, r²SCAN sees the spin density only along the direction that is being tested, so a tilt of the spins away from that direction has no exchange field.", "The finest k-mesh has 23,328 points. The directions' energies are summed on it by tetrahedra, which have no smearing but converge more slowly with the k-mesh. The density, the spin and orbital moments and the elements' shares have a Gaussian smearing of 0.1 eV. The PAW data and the cutoff, of 627 eV, are the defaults of the DFT code."]}, "run_times": {"this_property": ["r²SCAN single point (4 atoms, 864 k-points, spin-polarised): 52 s on 4 vCPUs (Intel Xeon).", "NumPy and SciPy, dipolar sum over the spin density: 6 s on 4 vCPUs (Intel Xeon).", "r²SCAN single point with force-theorem magnetic anisotropy, continued from the converged state, 2 runs (4 atoms, 864 k-points, spin-polarised): 5.1 min (6,912-point k-mesh for the non-self-consistent bands) and 10 min (23,328-point k-mesh for the non-self-consistent bands) on 4 vCPUs (Intel Xeon).", "Together these used 65 vCPU-minutes."]}}